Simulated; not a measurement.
{"material": "Os on 4H-SiC(000-1)", "family": "contacts to silicon carbide", "design": {"semiconductor": "4H-SiC", "face": "(000-1)", "contact": "Os"}, "name": "Os on 4H-SiC(000-1)", "semiconductor": "4H-SiC", "semiconductor_face": "(000-1)", "contact": "Os", "contact_structure": "hcp", "contact_space_group": "P6_3/mmc", "spin": "none, so any magnetic order is left out", "terminating_element": null, "segregated_element": null, "method": "Periodic cells of alternating semiconductor and contact, each with two interfaces and its own orientation of the contact, which takes the strain. The learned potential PET-MAD chose each cell's endings and arrangement. Our DFT code then relaxed all but the semiconductor's middle in r²SCAN (PAW, 480 eV). A barrier joins r²SCAN's Fermi level to the bulk's HSE06 band edges through the electrostatic potential in that middle, with spin–orbit coupling in the valence edge. It is the named face's, and the interface energy is the mean of that face's and the opposite one's. The interface energy is against the bulk semiconductor and the strained contact, whose strain energy is the learned potential's, at the chemical potentials given, which are in the middle of any range that is left free, and against the pure element for any added atoms. That with no reservoir has each cell at the potentials that favour it least, of those that the two crystals allow. A relaxation has settled once its forces are under 0.12 eV/Å and the next step promises under 0.03 eV, or once they are under 0.35 eV/Å and two steps have gained under 0.03 eV.", "check_against_measurements": {"summary": "This method failed its comparison with measurements on such contacts. Against 8 published barriers of cleanly laid or reacted contacts on bare 6H-SiC, it was 0.39 eV off (root mean square), and 0.18 eV too high on average. Seven more, on oxygen-covered 3C-SiC, were 0.71 eV too low. Over all 15, the difference between two contacts was 0.51 eV off, which is worse than the 0.41 eV of predicting none, and had the right sign in only 12 of 23 pairs that differ by 0.2 eV or more. Most compounds, and interface energies, are unchecked. The calculated gaps are 0.11 to 0.14 eV under the measured ones in Hara's thesis (Kyoto University). So these values are this method's, and aren't known to be a real contact's.", "properties": {}}, "notes": ["on this polar face the barrier is rough, as the potential's slope in the semiconductor's middle is followed in a straight line to the face", "every interface is clean and at 0 K; the search lets the outer 3 to 4 Å of each crystal mix, which for a reactive metal can take up most or all of the contact, as that may be only 11 Å thick", "the search is short and can miss the lowest arrangement, and the barriers have no image lowering or band bending", "the k-mesh is shifted to leave out the zone's centre, so states at a band's very edge aren't sampled; a negative barrier means that the Fermi level lies in the band, and its size is rough", "VASP supplied the band edges' small steps from the k-mesh to the true extrema, and the spin–orbit shift", "the search could add or remove outer atoms, so the element that meets the contact needn't be the one that usually ends this face"], "electron_barrier_eV": 1.08, "hole_barrier_eV": 2.05, "hse06_band_gap_eV": 3.14, "interface_energy_J_per_m2": 2.01, "interface_energy_with_no_reservoir_J_per_m2": 2.39, "values_are": "means over the cells", "cells_without_a_result": 0, "barrier_standard_error_eV": 0.19, "barrier_standard_error_is": "from the 0.27 eV by which such a contact's cells usually scatter", "chemical_potentials_against_the_elements_eV": {"Si": -0.36, "C": -0.36, "Os": 0.0}, "cells": [{"contact_face": "(0001)", "contact_strains_percent": [-0.9, -0.9], "area_angstrom2": 57.4, "formula": "C56Os72Si62", "electron_barrier_eV": 1.12, "hole_barrier_eV": 2.02, "interface_energy_J_per_m2": 2.06, "rough_electron_barrier_at_the_opposite_face_eV": 2.07, "k_mesh": [4, 4, 1], "largest_force_eV_per_angstrom": 0.057, "relaxation_settled": true, "thickest_mixed_layer_angstrom": 0.0, "contact_atoms": 72, "contact_atoms_over_3.6_angstrom_from_the_semiconductors": 54, "structure_from_the_learned_potential": {"lattice_angstrom": [[6.152, 5.327, 0.0], [-7.689, 2.664, 0.0], [-2.059, 1.77, 39.525]], "species": ["Os", "Os", "Os", "Os", "Os", "Os", "Os", "Os", "Os", "Os", "Os", "Os", "Os", "Os", "Os", "Os", "Os", "Os", "Si", "Si", "Si", "Si", "Si", "Si", "Si", "C", "C", "C", "C", "C", "C", "C", "Si", "Si", "Si", "Si", "Si", "Si", "Si", "C", "C", "C", "C", "C", "C", "C", "Si", "Si", "Si", "Si", "Si", "Si", "Si", "C", "C", "C", "C", "C", "C", "C", "Si", "Si", "Si", "Si", "Si", "Si", "Si", "C", "C", "C", "C", "C", "C", "C", "Si", "Si", "Si", "Si", "Si", "Si", "Si", "C", "C", "C", "C", "C", "C", "C", "Si", "Si", "Si", "Si", "Si", "Si", "Si", "C", "C", "C", "C", "C", "C", "C", "Si", "Si", "Si", "Si", "Si", "Si", "Si", "C", "C", "C", "C", "C", "C", "C", "Si", "Si", "Si", "Si", "Si", "Si", "Si", "C", "C", "C", "C", "C", "C", "C", "Si", "Si", "Si", "Si", "Si", "Si", "Os", "Os", "Os", "Os", "Os", "Os", "Os", "Os", "Os", "Os", "Os", "Os", "Os", "Os", "Os", "Os", "Os", "Os", "Os", "Os", "Os", "Os", "Os", "Os", "Os", "Os", "Os", "Os", "Os", "Os", "Os", "Os", "Os", "Os", "Os", "Os", "Os", "Os", "Os", "Os", "Os", "Os", "Os", "Os", "Os", "Os", "Os", "Os", "Os", "Os", "Os", "Os", "Os", "Os"], "cartesian_positions_angstrom": [[1.544, 4.448, -14.938], [-1.016, 5.332, -14.901], [-5.631, 4.453, -14.899], [3.59, 6.223, -14.899], [-3.567, 6.226, -14.892], [-0.512, 2.658, -14.891], [-5.13, 1.797, -14.891], [-3.07, 3.56, -14.876], [-7.684, 2.673, -14.867], [1.079, 2.97, -12.793], [3.057, 4.785, -12.793], [0.493, 5.591, -12.794], [-4.056, 4.78, -12.766], [-3.633, 2.097, -12.765], [-1.523, 3.806, -12.767], [-2.048, 6.513, -12.754], [-6.136, 2.97, -12.752], [-1.023, 1.199, -12.75], [-1.538, 7.995, -10.469], [-4.548, 2.628, -10.432], [-3.141, 5.295, -10.434], [-1.534, 2.742, -10.434], [3.064, 5.324, -10.405], [0.015, 5.322, -10.406], [1.54, 2.684, -10.406], [-1.563, 6.212, -9.827], [-6.133, 3.535, -9.827], [-1.529, 0.917, -9.825], [3.069, 3.554, -9.722], [0.005, 3.562, -9.722], [1.544, 6.212, -9.721], [-3.074, 3.555, -9.718], [-1.549, 6.22, -7.902], [-6.146, 3.545, -7.902], [-1.532, 0.901, -7.901], [-3.075, 3.555, -7.856], [0.002, 3.559, -7.857], [3.072, 3.555, -7.857], [1.54, 6.215, -7.857], [-0.008, 7.104, -7.262], [0.007, 1.773, -7.262], [4.615, 4.451, -7.262], [-4.621, 4.436, -7.245], [-1.54, 4.453, -7.245], [-3.067, 1.776, -7.245], [1.538, 4.443, -7.228], [0.002, 1.774, -5.362], [1.538, 4.442, -5.346], [-4.617, 4.439, -5.354], [4.617, 4.445, -5.362], [-3.071, 1.776, -5.354], [-1.538, 4.446, -5.354], [-0.003, 7.106, -5.362], [-6.154, 3.552, -4.72], [3.079, 3.553, -4.72], [-3.076, 3.554, -4.72], [-1.538, 6.219, -4.719], [-1.536, 0.889, -4.719], [-0.002, 3.551, -4.72], [1.537, 6.22, -4.72], [-6.152, 3.552, -2.832], [3.076, 3.552, -2.832], [-3.076, 3.552, -2.832], [-1.538, 6.215, -2.832], [-1.538, 0.888, -2.832], [0.0, 3.552, -2.832], [1.538, 6.215, -2.832], [-4.614, 2.664, -2.209], [-3.076, 5.327, -2.209], [-1.538, 2.664, -2.209], [0.0, 5.327, -2.209], [0.0, 0.0, -2.209], [1.538, 2.664, -2.209], [3.076, 5.327, -2.209], [-4.614, 2.664, -0.315], [-3.076, 5.327, -0.315], [-1.538, 2.664, -0.315], [0.0, 5.327, -0.315], [0.0, 0.0, -0.315], [1.538, 2.664, -0.315], [3.076, 5.327, -0.315], [-6.152, 3.552, 0.315], [3.076, 3.552, 0.315], [-3.076, 3.552, 0.315], [-1.538, 6.215, 0.315], [-1.538, 0.888, 0.315], [0.0, 3.552, 0.315], [1.538, 6.215, 0.315], [-6.152, 3.552, 2.203], [3.076, 3.552, 2.203], [-3.076, 3.552, 2.203], [-1.538, 6.215, 2.203], [-1.538, 0.888, 2.203], [0.0, 3.552, 2.203], [1.538, 6.215, 2.203], [0.0, 1.776, 2.826], [1.538, 4.44, 2.826], [-4.614, 4.44, 2.826], [4.614, 4.44, 2.826], [-3.076, 1.776, 2.826], [-1.538, 4.44, 2.826], [0.0, 7.103, 2.826], [0.006, 1.772, 4.712], [1.537, 4.446, 4.712], [-4.619, 4.436, 4.719], [4.614, 4.438, 4.731], [-3.076, 1.781, 4.719], [-1.544, 4.434, 4.712], [0.005, 7.1, 4.719], [-6.16, 3.547, 5.344], [3.063, 3.558, 5.369], [-3.075, 3.56, 5.345], [-1.538, 6.2, 5.369], [-1.526, 0.894, 5.369], [-0.0, 3.551, 5.34], [1.545, 6.209, 5.343], [-0.001, 3.549, 7.209], [-1.504, 0.903, 7.256], [-1.54, 6.174, 7.256], [3.043, 3.57, 7.255], [1.562, 6.284, 7.24], [-6.104, 3.492, 7.241], [-3.152, 3.535, 7.242], [-4.615, 2.66, 7.822], [-1.554, 2.717, 7.855], [1.497, 2.621, 7.856], [0.055, 5.309, 7.855], [-1.511, 7.94, 7.874], [-3.131, 5.327, 7.874], [3.104, 5.372, 7.872], [-1.678, 3.024, 9.699], [1.301, 2.358, 9.7], [0.381, 5.277, 9.7], [-1.375, 7.639, 9.72], [3.299, 5.644, 9.72], [-3.465, 5.365, 9.72], [0.002, 3.554, 11.296], [4.613, 4.443, 11.298], [-2.108, 1.748, 11.597], [-0.51, 6.285, 11.6], [2.618, 2.634, 11.601], [-2.539, 4.369, 11.602], [0.566, 0.948, 11.603], [1.975, 5.348, 11.604], [-4.612, 2.667, 11.716], [-1.011, 4.739, 13.727], [-0.52, 2.088, 13.727], [1.53, 3.838, 13.728], [-3.067, 2.95, 13.755], [3.584, 5.591, 13.749], [1.01, 6.514, 13.756], [-5.631, 3.864, 13.757], [-3.555, 5.642, 13.751], [-1.567, 7.424, 13.753], [-0.521, 6.223, 15.917], [4.614, 4.443, 15.93], [-2.554, 4.444, 15.914], [2.047, 5.322, 15.914], [2.572, 2.672, 15.916], [-4.613, 2.667, 15.94], [-0.0, 3.555, 15.908], [0.507, 0.899, 15.915], [-2.05, 1.769, 15.915], [-1.025, 4.739, 18.093], [-3.588, 5.625, 18.099], [-3.074, 2.963, 18.091], [1.536, 3.85, 18.092], [-5.642, 3.855, 18.091], [1.022, 6.512, 18.092], [-0.515, 2.077, 18.092], [-1.54, 7.406, 18.1], [3.584, 5.625, 18.099], [-0.514, 6.219, 20.268], [4.611, 4.442, 20.269], [-2.564, 4.441, 20.269], [2.049, 5.329, 20.269], [2.562, 2.667, 20.271], [-4.616, 2.669, 20.268], [0.0, 3.555, 20.268], [0.511, 0.894, 20.269], [-2.052, 1.779, 20.268], [-1.03, 4.734, 22.437], [-3.592, 5.624, 22.445], [-3.078, 2.959, 22.439], [1.538, 3.851, 22.445], [-5.643, 3.854, 22.445], [1.028, 6.515, 22.437], [-0.519, 2.077, 22.439], [-1.543, 7.408, 22.437], [3.589, 5.63, 22.439]]}, "structure_relaxed_in_r2scan": {"lattice_angstrom": [[6.152, 5.327, 0.0], [-7.689, 2.664, 0.0], [-2.027, 1.803, 39.493]], "species": ["Os", "Os", "Os", "Os", "Os", "Os", "Os", "Os", "Os", "Os", "Os", "Os", "Os", "Os", "Os", "Os", "Os", "Os", "Si", "Si", "Si", "Si", "Si", "Si", "Si", "C", "C", "C", "C", "C", "C", "C", "Si", "Si", "Si", "Si", "Si", "Si", "Si", "C", "C", "C", "C", "C", "C", "C", "Si", "Si", "Si", "Si", "Si", "Si", "Si", "C", "C", "C", "C", "C", "C", "C", "Si", "Si", "Si", "Si", "Si", "Si", "Si", "C", "C", "C", "C", "C", "C", "C", "Si", "Si", "Si", "Si", "Si", "Si", "Si", "C", "C", "C", "C", "C", "C", "C", "Si", "Si", "Si", "Si", "Si", "Si", "Si", "C", "C", "C", "C", "C", "C", "C", "Si", "Si", "Si", "Si", "Si", "Si", "Si", "C", "C", "C", "C", "C", "C", "C", "Si", "Si", "Si", "Si", "Si", "Si", "Si", "C", "C", "C", "C", "C", "C", "C", "Si", "Si", "Si", "Si", "Si", "Si", "Os", "Os", "Os", "Os", "Os", "Os", "Os", "Os", "Os", "Os", "Os", "Os", "Os", "Os", "Os", "Os", "Os", "Os", "Os", "Os", "Os", "Os", "Os", "Os", "Os", "Os", "Os", "Os", "Os", "Os", "Os", "Os", "Os", "Os", "Os", "Os", "Os", "Os", "Os", "Os", "Os", "Os", "Os", "Os", "Os", "Os", "Os", "Os", "Os", "Os", "Os", "Os", "Os", "Os"], "cartesian_positions_angstrom": [[1.513, 4.412, -14.956], [-1.044, 5.303, -14.929], [-5.663, 4.418, -14.923], [3.554, 6.18, -14.915], [-3.606, 6.188, -14.912], [-0.543, 2.632, -14.91], [-5.15, 1.762, -14.906], [-3.098, 3.529, -14.886], [-7.717, 2.638, -14.877], [1.076, 2.931, -12.816], [3.031, 4.766, -12.806], [0.455, 5.558, -12.82], [-4.058, 4.756, -12.786], [-3.656, 2.064, -12.793], [-1.528, 3.763, -12.789], [-2.09, 6.491, -12.77], [-6.149, 2.921, -12.768], [-1.031, 1.171, -12.777], [-1.527, 7.997, -10.457], [-4.544, 2.637, -10.423], [-3.133, 5.295, -10.431], [-1.529, 2.764, -10.432], [3.066, 5.324, -10.413], [0.036, 5.334, -10.414], [1.538, 2.697, -10.414], [-1.55, 6.213, -9.819], [-6.127, 3.55, -9.817], [-1.526, 0.926, -9.833], [3.072, 3.557, -9.723], [0.013, 3.578, -9.716], [1.557, 6.218, -9.714], [-3.071, 3.561, -9.705], [-1.546, 6.221, -7.897], [-6.14, 3.547, -7.894], [-1.526, 0.908, -7.901], [-3.072, 3.558, -7.848], [0.008, 3.566, -7.856], [3.074, 3.557, -7.859], [1.548, 6.218, -7.855], [-0.003, 7.106, -7.256], [0.012, 1.778, -7.258], [4.619, 4.456, -7.26], [-4.616, 4.441, -7.237], [-1.535, 4.454, -7.237], [-3.061, 1.78, -7.237], [1.543, 4.446, -7.222], [0.004, 1.776, -5.359], [1.541, 4.443, -5.345], [-4.616, 4.44, -5.35], [4.618, 4.447, -5.36], [-3.067, 1.778, -5.35], [-1.536, 4.448, -5.35], [-0.001, 7.107, -5.358], [-6.152, 3.553, -4.716], [3.081, 3.555, -4.717], [-3.074, 3.555, -4.716], [-1.537, 6.221, -4.717], [-1.533, 0.89, -4.716], [0.0, 3.553, -4.717], [1.54, 6.221, -4.717], [-6.152, 3.552, -2.832], [3.076, 3.552, -2.832], [-3.076, 3.552, -2.832], [-1.538, 6.215, -2.832], [-1.538, 0.888, -2.832], [0.0, 3.552, -2.832], [1.538, 6.215, -2.832], [-4.614, 2.664, -2.209], [-3.076, 5.327, -2.209], [-1.538, 2.664, -2.209], [0.0, 5.327, -2.209], [0.0, 0.0, -2.209], [1.538, 2.664, -2.209], [3.076, 5.327, -2.209], [-4.614, 2.664, -0.315], [-3.076, 5.327, -0.315], [-1.538, 2.664, -0.315], [0.0, 5.327, -0.315], [0.0, 0.0, -0.315], [1.538, 2.664, -0.315], [3.076, 5.327, -0.315], [-6.152, 3.552, 0.315], [3.076, 3.552, 0.315], [-3.076, 3.552, 0.315], [-1.538, 6.215, 0.315], [-1.538, 0.888, 0.315], [0.0, 3.552, 0.315], [1.538, 6.215, 0.315], [-6.152, 3.552, 2.203], [3.076, 3.552, 2.203], [-3.076, 3.552, 2.203], [-1.538, 6.215, 2.203], [-1.538, 0.888, 2.203], [0.0, 3.552, 2.203], [1.538, 6.215, 2.203], [0.0, 1.776, 2.826], [1.538, 4.44, 2.826], [-4.614, 4.44, 2.826], [4.614, 4.44, 2.826], [-3.076, 1.776, 2.826], [-1.538, 4.44, 2.826], [0.0, 7.103, 2.826], [0.006, 1.774, 4.713], [1.535, 4.447, 4.713], [-4.62, 4.437, 4.722], [4.613, 4.44, 4.731], [-3.076, 1.782, 4.722], [-1.544, 4.434, 4.713], [0.004, 7.1, 4.722], [-6.162, 3.548, 5.349], [3.061, 3.559, 5.368], [-3.075, 3.561, 5.348], [-1.539, 6.199, 5.368], [-1.525, 0.896, 5.369], [-0.001, 3.551, 5.343], [1.545, 6.209, 5.348], [-0.002, 3.551, 7.213], [-1.51, 0.902, 7.253], [-1.542, 6.181, 7.252], [3.046, 3.57, 7.252], [1.563, 6.286, 7.244], [-6.104, 3.493, 7.244], [-3.153, 3.538, 7.244], [-4.616, 2.663, 7.847], [-1.555, 2.717, 7.86], [1.495, 2.624, 7.86], [0.053, 5.311, 7.858], [-1.518, 7.942, 7.875], [-3.131, 5.332, 7.876], [3.104, 5.369, 7.877], [-1.674, 2.996, 9.697], [1.311, 2.384, 9.697], [0.357, 5.27, 9.694], [-1.396, 7.649, 9.717], [3.296, 5.62, 9.72], [-3.45, 5.378, 9.718], [-0.017, 3.55, 11.311], [4.618, 4.442, 11.323], [-2.124, 1.75, 11.597], [-0.504, 6.285, 11.593], [2.616, 2.633, 11.597], [-2.553, 4.362, 11.591], [0.579, 0.944, 11.586], [1.962, 5.347, 11.591], [-4.617, 2.664, 11.68], [-1.01, 4.742, 13.715], [-0.518, 2.077, 13.717], [1.538, 3.84, 13.724], [-3.068, 2.945, 13.734], [3.586, 5.592, 13.731], [1.013, 6.523, 13.737], [-5.618, 3.862, 13.736], [-3.547, 5.642, 13.73], [-1.558, 7.422, 13.725], [-0.524, 6.221, 15.882], [4.613, 4.444, 15.879], [-2.561, 4.443, 15.885], [2.042, 5.321, 15.886], [2.57, 2.673, 15.89], [-4.62, 2.664, 15.895], [-0.01, 3.552, 15.865], [0.506, 0.894, 15.886], [-2.059, 1.767, 15.884], [-1.011, 4.741, 18.063], [-3.573, 5.626, 18.07], [-3.064, 2.964, 18.058], [1.549, 3.851, 18.061], [-5.627, 3.854, 18.058], [1.034, 6.517, 18.062], [-0.503, 2.079, 18.064], [-1.525, 7.405, 18.071], [3.598, 5.628, 18.072], [-0.518, 6.216, 20.233], [4.611, 4.44, 20.218], [-2.568, 4.442, 20.231], [2.047, 5.325, 20.232], [2.559, 2.67, 20.235], [-4.621, 2.667, 20.225], [-0.006, 3.553, 20.224], [0.507, 0.894, 20.233], [-2.053, 1.775, 20.23], [-1.018, 4.738, 22.42], [-3.583, 5.621, 22.429], [-3.064, 2.962, 22.42], [1.554, 3.852, 22.429], [-5.627, 3.851, 22.42], [1.043, 6.518, 22.414], [-0.509, 2.076, 22.425], [-1.528, 7.408, 22.422], [3.596, 5.631, 22.426]]}}, {"contact_face": "(0001)", "contact_strains_percent": [-2.7, -2.7], "area_angstrom2": 24.6, "formula": "C27Os27Si31", "electron_barrier_eV": 1.05, "hole_barrier_eV": 2.09, "interface_energy_J_per_m2": 1.95, "rough_electron_barrier_at_the_opposite_face_eV": 2.12, "k_mesh": [6, 6, 1], "largest_force_eV_per_angstrom": 0.103, "relaxation_settled": true, "thickest_mixed_layer_angstrom": 0.6, "contact_atoms": 27, "contact_atoms_over_3.6_angstrom_from_the_semiconductors": 16, "structure_from_the_learned_potential": {"lattice_angstrom": [[4.614, 2.664, 0.0], [-4.614, 2.664, 0.0], [1.543, 0.893, 40.078]], "species": ["Os", "Os", "Os", "Os", "Os", "Os", "Os", "Os", "Si", "Si", "Si", "C", "C", "C", "Si", "Si", "Si", "C", "C", "C", "Si", "Si", "Si", "C", "C", "C", "Si", "Si", "Si", "C", "C", "C", "Si", "Si", "Si", "C", "C", "C", "Si", "Si", "Si", "C", "C", "C", "Si", "Si", "Si", "C", "C", "C", "Si", "Si", "Si", "C", "C", "C", "Si", "Si", "Si", "C", "C", "C", "Si", "Si", "Si", "Os", "Os", "Os", "Si", "Os", "Os", "Os", "Os", "Os", "Os", "Os", "Os", "Os", "Os", "Os", "Os", "Os", "Os", "Os", "Os"], "cartesian_positions_angstrom": [[0.764, 4.881, -14.971], [0.762, 2.217, -14.972], [-1.545, 3.549, -14.972], [3.069, 3.549, -14.962], [-0.007, 3.55, -12.855], [2.254, 2.244, -12.812], [-2.268, 2.246, -12.811], [-0.007, 0.834, -12.812], [-1.584, 2.636, -10.43], [1.59, 2.642, -10.428], [-0.002, 0.06, -10.429], [0.0, 3.555, -9.875], [-3.074, 3.555, -9.719], [-1.537, 0.891, -9.712], [0.0, 3.555, -7.918], [-3.076, 3.555, -7.86], [-1.538, 0.891, -7.856], [1.528, 4.437, -7.249], [0.0, 1.79, -7.25], [-1.528, 4.436, -7.25], [0.0, 1.785, -5.357], [1.532, 4.439, -5.357], [-1.532, 4.438, -5.357], [1.538, 0.89, -4.723], [-1.538, 0.89, -4.723], [0.0, 3.554, -4.713], [1.538, 0.888, -2.832], [-1.538, 0.888, -2.832], [0.0, 3.552, -2.832], [-1.538, 2.664, -2.209], [0.0, 0.0, -2.209], [1.538, 2.664, -2.209], [-1.538, 2.664, -0.315], [0.0, 0.0, -0.315], [1.538, 2.664, -0.315], [1.538, 0.888, 0.315], [-1.538, 0.888, 0.315], [0.0, 3.552, 0.315], [1.538, 0.888, 2.203], [-1.538, 0.888, 2.203], [0.0, 3.552, 2.203], [0.0, 1.776, 2.826], [1.538, 4.44, 2.826], [-1.538, 4.44, 2.826], [0.0, 1.775, 4.719], [1.538, 4.439, 4.718], [-1.538, 4.438, 4.719], [1.538, 0.886, 5.356], [-1.539, 0.887, 5.355], [0.0, 3.55, 5.355], [0.001, 3.549, 7.237], [-1.538, 0.886, 7.237], [-3.076, 3.547, 7.237], [-1.534, 2.662, 7.871], [4.61, 2.662, 7.871], [1.539, 2.656, 7.871], [-1.531, 2.664, 9.758], [-0.006, -0.001, 9.758], [1.539, 2.652, 9.758], [0.012, 3.551, 10.393], [-1.546, 0.891, 10.393], [-3.077, 3.536, 10.391], [0.286, 3.707, 12.258], [-1.816, 1.058, 12.257], [-3.086, 3.224, 12.257], [1.521, 2.169, 13.919], [-1.108, 2.9, 13.92], [-0.43, 0.257, 13.927], [-3.08, 1.776, 14.544], [0.003, 1.779, 16.119], [2.349, 3.086, 16.39], [-2.304, 3.157, 16.391], [-0.038, 4.421, 16.395], [-0.745, 0.458, 18.527], [-3.075, 1.779, 18.49], [1.518, 1.795, 18.526], [-0.772, 3.086, 18.527], [0.0, 1.779, 20.721], [-2.31, 3.114, 20.709], [2.312, 3.112, 20.709], [-0.001, 4.438, 20.71], [-0.769, 0.446, 22.906], [-3.077, 1.78, 22.888], [1.537, 1.781, 22.906], [-0.772, 3.111, 22.906]]}, "structure_relaxed_in_r2scan": {"lattice_angstrom": [[4.614, 2.664, 0.0], [-4.614, 2.664, 0.0], [1.543, 0.885, 40.036]], "species": ["Os", "Os", "Os", "Os", "Os", "Os", "Os", "Os", "Si", "Si", "Si", "C", "C", "C", "Si", "Si", "Si", "C", "C", "C", "Si", "Si", "Si", "C", "C", "C", "Si", "Si", "Si", "C", "C", "C", "Si", "Si", "Si", "C", "C", "C", "Si", "Si", "Si", "C", "C", "C", "Si", "Si", "Si", "C", "C", "C", "Si", "Si", "Si", "C", "C", "C", "Si", "Si", "Si", "C", "C", "C", "Si", "Si", "Si", "Os", "Os", "Os", "Si", "Os", "Os", "Os", "Os", "Os", "Os", "Os", "Os", "Os", "Os", "Os", "Os", "Os", "Os", "Os", "Os"], "cartesian_positions_angstrom": [[0.761, 4.892, -14.962], [0.764, 2.221, -14.96], [-1.544, 3.556, -14.957], [3.066, 3.562, -14.983], [-0.006, 3.554, -12.834], [2.251, 2.264, -12.808], [-2.265, 2.261, -12.808], [-0.003, 0.829, -12.81], [-1.594, 2.627, -10.426], [1.598, 2.631, -10.424], [-0.003, 0.064, -10.424], [0.001, 3.551, -9.877], [-3.076, 3.551, -9.712], [-1.537, 0.888, -9.705], [0.0, 3.552, -7.916], [-3.076, 3.552, -7.856], [-1.538, 0.888, -7.853], [1.528, 4.435, -7.245], [0.0, 1.788, -7.244], [-1.528, 4.434, -7.244], [0.0, 1.783, -5.354], [1.531, 4.437, -5.354], [-1.532, 4.436, -5.354], [1.538, 0.889, -4.72], [-1.538, 0.889, -4.72], [0.0, 3.552, -4.71], [1.538, 0.888, -2.832], [-1.538, 0.888, -2.832], [0.0, 3.552, -2.832], [-1.538, 2.664, -2.209], [0.0, 0.0, -2.209], [1.538, 2.664, -2.209], [-1.538, 2.664, -0.315], [0.0, 0.0, -0.315], [1.538, 2.664, -0.315], [1.538, 0.888, 0.315], [-1.538, 0.888, 0.315], [0.0, 3.552, 0.315], [1.538, 0.888, 2.203], [-1.538, 0.888, 2.203], [0.0, 3.552, 2.203], [0.0, 1.776, 2.826], [1.538, 4.44, 2.826], [-1.538, 4.44, 2.826], [0.0, 1.775, 4.717], [1.539, 4.439, 4.716], [-1.538, 4.438, 4.718], [1.538, 0.886, 5.354], [-1.538, 0.887, 5.354], [0.002, 3.551, 5.354], [0.001, 3.552, 7.239], [-1.539, 0.888, 7.239], [-3.076, 3.55, 7.239], [-1.535, 2.666, 7.869], [4.61, 2.665, 7.868], [1.538, 2.66, 7.868], [-1.534, 2.667, 9.761], [-0.005, 0.001, 9.76], [1.539, 2.659, 9.761], [0.009, 3.553, 10.392], [-1.544, 0.895, 10.393], [-3.08, 3.543, 10.391], [0.324, 3.703, 12.256], [-1.832, 1.097, 12.257], [-3.11, 3.194, 12.254], [1.525, 2.148, 13.929], [-1.093, 2.926, 13.935], [-0.458, 0.272, 13.95], [-3.08, 1.78, 14.539], [0.0, 1.78, 16.11], [2.343, 3.08, 16.385], [-2.289, 3.154, 16.394], [-0.042, 4.429, 16.387], [-0.752, 0.456, 18.523], [-3.078, 1.779, 18.473], [1.511, 1.791, 18.525], [-0.769, 3.085, 18.529], [0.007, 1.775, 20.667], [-2.295, 3.115, 20.694], [2.323, 3.111, 20.691], [0.011, 4.436, 20.691], [-0.774, 0.44, 22.92], [-3.08, 1.782, 22.885], [1.525, 1.782, 22.912], [-0.78, 3.111, 22.913]]}}], "notes_on_the_results": {"notes": ["the search could add or remove atoms at the chemical potentials given, as if from a reservoir, and the interface energy includes what that gained; had the two crystals been their only source, with pure elements left over, the same cells would give 2.39 J/m², or less if those elements reacted in turn"]}, "run_times": ["structure search with the learned potential PET-MAD, 3 runs (75 to 190 atoms): 315 to 627 s each on 16 vCPUs (Intel Xeon).", "r²SCAN relaxation in our DFT code, 2 runs (85 to 190 atoms): 71 to 166 s each on 16 vCPUs (AMD EPYC).", "r²SCAN single point in our DFT code (190 atoms): 3,899 s on 16 vCPUs (Intel Xeon).", "r²SCAN single point in our DFT code (85 atoms): 74 s on 16 vCPUs (AMD EPYC)."]}